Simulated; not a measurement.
{"formula": "Ba2SmInSe5", "space_group": "Cmc2_1", "property": "surface energy and band edges", "of": {"face": "(0 4 1)", "terminations": ["Se, with Se at 0.35 Å, BaSe at 0.66 Å, In (out of InSe) at 0.91 Å, Se at 1.95 Å, Sm at 2.56 Å, BaSe at 2.69 Å and Ba at 3.20 Å beneath it as cut", "Se, with Se at 1.43 Å, BaIn at 1.78 Å, Se (out of InSe) at 2.21 Å and 2 Se at 3.88 Å beneath it as cut"]}, "method": {"name": "r²SCAN+rVV10 on a slab", "program": "our DFT code"}, "notes": ["The cut isn't flat, but goes round some atoms.", "The cut breaks 12.3 Ba–Se (3.27 to 3.57 Å) bonds per nm², for the two new faces together.", "The slab's two sides differ, so its energy and stress are their means, and any pair of numbers is in the order of the terminations.", "The slab is bare and stoichiometric. A learned potential (PET-OMat) chose its cut and starting positions, from which r²SCAN+rVV10 relaxed it, with its middle held.", "The remaining notes are on the crystal's structure and ground state.", "Sm is calculated as trivalent, with its 4f electrons held in the core, so their moment and levels are left out. Its PAW file is pslibrary's, regenerated with an added f projector that was set by agreement with VASP.", "Sm's empty 4f level may really lie below the conduction band, and narrow the gap.", "The gap in r²SCAN+rVV10 is typically 20 to 30% too narrow, by our tests."], "caution": "Some of these results are doubtful; see the notes after them.", "values": {"mean_surface_energy_J_per_m2": null, "ionisation_energy_eV": null, "electron_affinity_eV": null}, "structure": {"cell": {"a": 4.302, "b": 18.905, "c": 13.325}, "sites": [["Ba", "4a", 0, 0.1164, 0], ["Ba", "4a", 0, 0.1312, 0.3675], ["Sm", "4a", 0, 0.211, 0.6646], ["In", "4a", 0, 0.4486, 0.2449], ["Se", "4a", 0, 0.0481, 0.6322], ["Se", "4a", 0, 0.2909, 0.021], ["Se", "4a", 0, 0.3143, 0.3158], ["Se", "4a", 0, 0.3588, 0.6813], ["Se", "4a", 0, 0.4948, 0.9166]], "relaxed_in": "r²SCAN+rVV10", "starting_structure": "a measured one from the Crystallography Open Database", "slab": {"atoms": 90, "thickness_A": 22.3, "surface_cell": {"a": 4.3, "b": 28.36, "gamma": 85.6}}}, "ground_state": {"method": "r²SCAN+rVV10", "program": "our DFT code", "energy_above_hull_meV_per_atom": 0, "magnetic_order_without_4f_moments": "none"}, "notes_on_the_results": {"notes": ["More than 3.5 Å below the face, neighbouring atoms move 0.6 Å against each other as the slab relaxes, so it may no longer be a piece of this crystal. So its figures are unreliable, and none is given as a value."], "on_the_method": {"known_error": "None applies, since it gives no value."}}, "run_times": {"this_property": ["The learned potential PET-OMat, first guess at the structure, which DFT may not use (18 atoms): 8 s on 4 vCPUs (Intel Xeon).", "The learned potential PET-OMat, screening and relaxations of candidate slabs, 5 runs (at most 128 atoms): from 50 s (1 face) to 5.0 min (14 faces) on 16 vCPUs, summing to 12 min.", "Our DFT code, r²SCAN+rVV10 relaxation in a fixed cell (36 atoms, 8 k-points, cell with vacuum, 7 steps): 6.3 min on 4 vCPUs (Intel Xeon 6975P-C).", "Our DFT code, r²SCAN+rVV10 relaxation in a fixed cell, 5 runs (cell with vacuum): from 76 s (54 atoms, 8 k-points, 5 steps) to 25 min (180 atoms, 3 k-points, 8 steps) on 16 vCPUs (Intel Xeon), summing to 41 min.", "Our DFT code, r²SCAN+rVV10 relaxation in a fixed cell (90 atoms, 18 k-points, cell with vacuum, 8 steps): 13 min on 32 vCPUs (Intel Xeon).", "Our DFT code, r²SCAN+rVV10 single point, 9 runs: from 47 s (18 atoms, 30 k-points) to 7.0 min (54 atoms, 10 k-points, cell with vacuum) on 4 vCPUs (Intel Xeon), summing to 17 min.", "Our DFT code, r²SCAN+rVV10 single point, 4 runs: from 6 s (54 atoms, 21 k-points, cell with vacuum) to 19 s (108 atoms, 18 k-points, cell with vacuum) on one H100 GPU, summing to 44 s.", "Our DFT code, r²SCAN+rVV10 single point, 19 runs: from 16 s (36 atoms, 8 k-points, cell with vacuum) to 24 min (90 atoms, 26 k-points, cell with vacuum) on 16 vCPUs, summing to 2.2 h.", "Our DFT code, r²SCAN+rVV10 single point (180 atoms, 14 k-points, cell with vacuum): 39 min on 32 vCPUs (Intel Xeon).", "Our DFT code, r²SCAN+rVV10 single point with band energies, 2 runs (cell with vacuum): 7.1 min (54 atoms, 21 k-points, bands at 21 k-points) and 20 min (90 atoms, 26 k-points, bands at 14 k-points) on 16 vCPUs (Intel Xeon).", "Our DFT code, r²SCAN+rVV10 single point with band energies, 2 runs (18 atoms, 20 k-points, bands at 1 k-point): 24 to 41 s each on 4 vCPUs (Intel Xeon).", "Our DFT code, r²SCAN+rVV10 single point with band energies (180 atoms, 4 k-points, bands at 11 k-points, cell with vacuum): 20 min on 32 vCPUs (Intel Xeon).", "Our DFT code, HSE06 single point (18 atoms, 20 k-points): 3.4 min on 32 vCPUs (Intel Xeon).", "Our DFT code, HSE06 single point, unfinished (36 atoms, 8 k-points, cell with vacuum): 10 h on 16 vCPUs (Intel Xeon).", "Our DFT code, HSE06 single point, out of memory (108 atoms, 2 k-points, cell with vacuum): 23 s on 16 vCPUs (Intel Xeon).", "Together these used 259 vCPU-hours and 44 s of an H100.", "These runs were for 7 cuts of its faces together."]}}